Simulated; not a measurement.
{"formula": "BaMnSe3", "space_group": "P6_3/mmc", "property": "magnetic moments under pressure", "method": {"name": "r²SCAN+rVV10, from cells of slightly less and more volume with the shape and atoms relaxed, at 0 K", "program": "dft", "known_error": "In our tests of r²SCAN on three strongly magnetic metals, the net moment's fall with pressure was within 12% of the measured one in two of them, but three times too small in YFe₂, and in 29 crystals whose d ln m/d ln V was 1 or more, another meta-GGA found no magnetic order in half, and typically differed by a factor of two in the rest."}, "notes": ["The remaining notes are on the crystal's structure and ground state.", "r²SCAN+rVV10 can give a metal moments that are too large, or that the real one lacks, and can choose the wrong order."], "caution": "Some of these results are doubtful; see the notes after them.", "values": {"log_moment_slope_with_log_volume": 0.39, "hydrostatic_bulk_modulus_GPa": 44.7}, "structure": {"cell": {"a": 6.93, "c": 6.011}, "sites": [["Ba", "2c", "1/3", "2/3", 0.25], ["Mn", "2a", 0, 0, 0], ["Se", "6h", 0.8353, 0.6706, 0.25]], "relaxed_in": "r²SCAN+rVV10", "starting_structure": "a calculated one from the Alexandria database"}, "ground_state": {"method": "r²SCAN+rVV10", "program": "dft", "energy_above_hull_meV_per_atom": 29, "magnetic_order": "antiferromagnetic"}, "notes_on_the_results": {"notes": ["With 2% less and more volume (steps of 0.02 in ln V), and the shape and atoms relaxed, in the same magnetic order, the pressure changes by +0.94 and −0.85 GPa, which is a bulk modulus of 44.7 GPa. Each 1% of volume changes a by 0.33% and c by 0.34%.", "The integral of the spin density's size, which is 0.79 μB per atom, changes by −0.78% when squeezed and by +0.77% when stretched, so d ln m/d ln V is 0.39.", "In this method a strain lowers the structure's energy, so it is mechanically unstable, and these results are for it with its symmetry kept.", "The remaining notes are on the crystal's structure and ground state.", "A non-collinear magnetic order, of which none was calculated, is likely to be lower.", "In its magnetic order, a distortion strains the crystal by up to 0.2%, which is averaged out in the structure that is given.", "The ground state's bands, in r²SCAN+rVV10, touch or overlap only slightly, and that functional can close a real gap."]}, "run_times": {"this_property": ["r²SCAN+rVV10 relaxation in a fixed cell, 6 runs (20 atoms, 72 k-points, spin-polarised): from 30 s to 75 s (both of those: 3 steps) on 16 vCPUs, summing to 4.2 min."]}}